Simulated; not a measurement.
{"formula": "Ba2CuMgNi2F14", "space_group": "P-1", "property": "orbital make-up of the electronic states", "method": {"name": "r²SCAN+U (U = 3 eV on Cu and 2.4 eV on Ni), with Löwdin's projections of the states", "program": "our DFT code", "known_error": "In our tests on eleven compounds of Cr to Ni, VASP's U, which acts on other orbitals than our DFT code's, gave the d states 1 to 9 points more of the valence edge, in one made the lowest empty state another band's, and moved the d states' centre up by up to 0.4 eV and the anion's p down by up to 0.6 in the five where those were compared, while another choice of orbitals often changes a share by 10 to 60% of itself."}, "notes": ["Our DFT code projects the states on free atoms' orbitals, made orthogonal by Löwdin's method, and our own script averages over energy, so counts and shares are approximate.", "A shell's centre is the mean energy of the middle 80% of its filled states, over all its element's atoms, and its marks are the means around their 10% and 90% points. Its count includes its share of the bonds, so a formally empty shell has one too.", "What a shell has below the lowest energy that is counted, as in the 2s bands of N, O and F, is left out, so its count can be short.", "Energies are from the Fermi level, and states are counted down to −12 eV, or −17 for Ba 5p. A shell may have gaps between its marks, so its centre is a mean and needn't be a level. Weight in a distant band can pull a mark far out, and the centre too.", "The U lowers the filled states of the shell that it acts on and raises the empty ones, so these figures depend on its size.", "Densities of states are of both spins, and are converged to about 5%, except beside narrow peaks and in dips. Those at the Fermi level are averaged over about 0.1 eV, so beside a steep edge they take in its tail.", "The rest of the states lies in shells that aren't named, such as most elements' outer s, or in no orbital, as between the atoms. Most metals' empty p shells aren't projected on, so their neighbours' counts and shares take in part of that weight.", "The empty d shell of Ba is projected on for the shares, and not for the counts.", "The d shell of Ba is wide enough to take in part of the neighbours' states, so its weight at the Fermi level can be too high.", "These states are calculated without spin–orbit coupling, which would split Ba 5p.", "The remaining notes are on the crystal's structure and ground state.", "r²SCAN+U can choose the wrong magnetic order, or give one to a crystal that really has none."], "caution": "The crystal's structure or ground state is in some doubt; see the notes after the results.", "structure": {"cell": {"a": 5.256, "b": 7.165, "c": 14.353, "alpha": 87.1, "beta": 86.47, "gamma": 69.24}, "sites": [["Ba", "2i", 0.272, 0.398, 0.3843], ["Ba", "2i", 0.3585, 0.3829, 0.874], ["Cu", "1a", 0, 0, 0], ["Cu", "1b", 0, 0, 0.5], ["Mg", "2i", 0.0173, 0.0232, 0.7431], ["Ni", "2i", 0.3519, 0.2372, 0.1212], ["Ni", "2i", 0.3774, 0.2177, 0.6273], ["F", "2i", 0.0399, 0.2346, 0.2009], ["F", "2i", 0.0408, 0.1002, 0.3777], ["F", "2i", 0.0744, 0.223, 0.5442], ["F", "2i", 0.0738, 0.8906, 0.1225], ["F", "2i", 0.1005, 0.3021, 0.7299], ["F", "2i", 0.1832, 0.4851, 0.0765], ["F", "2i", 0.2298, 0.1508, 0.0162], ["F", "2i", 0.2942, 0.4892, 0.5825], ["F", "2i", 0.3301, 0.765, 0.9593], ["F", "2i", 0.3435, 0.7651, 0.2897], ["F", "2i", 0.3821, 0.9582, 0.6692], ["F", "2i", 0.3779, 0.8498, 0.4858], ["F", "2i", 0.4632, 0.0065, 0.8402], ["F", "2i", 0.4787, 0.349, 0.2139]], "relaxed_in": "r²SCAN+U (U = 3 eV on Cu and 2.4 eV on Ni)", "starting_structure": "a calculated one from the Alexandria database"}, "values": {"filled_shells": {"Ba 5p": {"electrons_per_atom": 6.0, "centre_eV": -9.85, "lower_mark_eV": -10.0, "upper_mark_eV": -8.6}, "Cu 3d": {"electrons_per_atom": 8.8, "centre_eV": -5.21, "lower_mark_eV": -7.2, "upper_mark_eV": -2.4}, "Ni 3d": {"electrons_per_atom": 8.0, "centre_eV": -2.92, "lower_mark_eV": -5.6, "upper_mark_eV": -0.6}, "F 2p": {"electrons_per_atom": 5.7, "centre_eV": -3.08, "lower_mark_eV": -5.3, "upper_mark_eV": -1.6}}, "states_at_the_fermi_level_per_eV_per_atom": 0.19, "mean_states_per_eV_per_atom_in_ranges_from_the_fermi_level": {"−1.5 to 0 eV": 0.37, "−0.3 to 0 eV": 0.17, "0 to 0.3 eV": 0.079, "0 to 1.5 eV": 0.083}, "shares_at_the_fermi_level_percent": {"F 2p": 53, "Ni 3d": 34, "Cu 3d": 11, "Ba 5d": 1, "the rest": 2}, "states_at_the_fermi_level_per_eV_per_atom_of_its_element": {"Ba 5d": 0.01, "Cu 3d": 0.41, "Ni 3d": 0.66, "F 2p": 0.15}}, "ground_state": {"method": "r²SCAN+U", "program": "our DFT code", "energy_above_hull_meV_per_atom": 37, "magnetic_order": "ferrimagnetic", "kind_of_order_is_decided_in_this_method": false}, "notes_on_the_results": {"notes": ["Within 1.5 eV of the Fermi level the density of states, per eV and atom and averaged over about 0.1 eV, is highest (0.87) at the lower end of that range. Unaveraged, it is under 0.002, as in a gap or a very light band, from about +0.33 to +0.68 eV.", "The remaining notes are on the crystal's structure and ground state.", "The magnetic order is undecided, since the lowest states are too close to rank with confidence.", "The electrons with a U may settle in several states, and this is the lowest that a search found in this cell.", "The ground state's Fermi level lies about 0.3 eV below a gap of about 0.4 eV, with 1 hole between them for every 40 atoms.", "The crystal comes out as a metal with its U, which suits insulators: a U favours moments, and an order of charges or orbitals that would open a gap can be missed."]}, "run_times": {"this_property": ["Our DFT code, r²SCAN+U single point with density of states, 2 runs (40 atoms, 126 k-points, 700-point k-mesh for the density of states, spin-polarised): 15 to 16 min each on 16 vCPUs (AMD EPYC).", "Of these, the runs added for the analysis of the shells (methods run: r²SCAN+U) used 4.2 vCPU-hours.", "Of these, the runs added for the analysis of the Fermi level (methods run: r²SCAN+U) used 3.9 vCPU-hours.", "A calculation may also rest on runs that weren't added for it."]}}